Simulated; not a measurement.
{"formula": "Cu4SnSb", "space_group": "F-43m", "property": "Mössbauer parameters", "of": {"nucleus": "119Sn"}, "method": {"name": "r²SCAN", "program": "dft", "known_error": "In our tests its isomer shifts missed 27 measured ones by 0.12 mm/s on average, and its splittings were typically a quarter off, and too large for tin(II)."}, "notes": ["The parameters are for atoms at rest. Velocities are for the γ ray of 23.87 keV.", "The isomer shift is against CaSnO₃ or SnO₂, from the density at the nucleus by a straight line that is fitted to the measured shifts of 27 sites. How well it ranks similar crystals hasn't been tested.", "The values leave out spin–orbit coupling."], "structure": {"cell": {"a": 7.209}, "sites": [["Cu", "16e", 0.6251, 0.6251, 0.6251], ["Sn", "4a", 0, 0, 0], ["Sb", "4c", 0.25, 0.25, 0.25]], "relaxed_in": "r²SCAN", "starting_structure": "a calculated one from the Alexandria database"}, "values": {"sites": {"Sn": {"isomer_shift_mm_per_s": 2.47, "quadrupole_splitting_mm_per_s": 0}}}, "ground_state": {"method": "r²SCAN", "program": "dft", "energy_above_hull_meV_per_atom": 167, "magnetic_order": "none"}, "notes_on_the_results": {"notes": ["By Löwdin's projections, Sn's valence shell holds 1.69 s and 2.82 p electrons. These counts move charge from anions to cations, so they compare only between sites with like neighbours, and to about 0.03 electron. In a few test crystals an s electron was worth about +3.6 mm/s of shift, and a p electron −0.4."]}, "run_times": {"this_property": ["r²SCAN single point with electric field gradients, 2 runs (6 atoms): 25 s (2,000 k-points) and 44 s (16×16×16 k-mesh) on 4 vCPUs (Intel Xeon).", "r²SCAN single point (6 atoms, 1,024 k-points): 20 s on 4 vCPUs (Intel Xeon).", "Together these used 5.9 vCPU-minutes."]}}